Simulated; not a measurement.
{"formula": "Ba2PdPt", "space_group": "P2_1/m", "property": "plasma frequency and Fermi velocity", "method": {"name": "r²SCAN", "program": "The DFT code and BoltzTraP2 26.3.1", "known_error": "In our tests on 28 metals, its plasma frequencies missed the measured ones by 13% in the median and were mostly too high, most of all in the magnets Fe and FeSn, at 1.7 and 2.6 times the measured."}, "notes": ["BoltzTraP2 interpolated the bands from 1743 irreducible k-points. The sums over the Fermi surface are at 300 K, without spin–orbit coupling. The plasma frequency is Drude's, unscreened. All electrons are taken to have one mean free path λ, which isn't calculated. Correlations that make electrons heavier are left out."], "values": {"plasma_frequency_eV": 1.58, "rms_fermi_velocity_1e5_m_per_s": 4.5, "resistivity_times_mean_free_path_1e-16_ohm_m2": 94.5, "lowest_plasma_frequency_eV": 1.26, "highest_plasma_frequency_eV": 1.95, "resistivity_times_mean_free_path_along_best_axis_1e-16_ohm_m2": 61.8, "resistivity_times_mean_free_path_along_worst_axis_1e-16_ohm_m2": 140}, "structure": {"cell": {"a": 6.263, "b": 4.656, "c": 8.832, "beta": 111.02}, "sites": [["Ba", "2e", 0.2019, 0.25, 0.4283], ["Ba", "2e", 0.7123, 0.25, 0.9338], ["Pd", "2e", 0.6443, 0.25, 0.2844], ["Pt", "2e", 0.1434, 0.25, 0.7861]], "relaxed_in": "r²SCAN", "starting_structure": "a calculated one from the Alexandria database"}, "ground_state": {"method": "r²SCAN", "program": "dft", "energy_above_hull_meV_per_atom": 19, "magnetic_order": "none"}, "notes_on_the_results": {"notes": ["The plasma frequency is 1.95 eV along b, 1.43 at 9° from [10−1] and 1.26 at 12° from [101], with a root mean square of 1.58. On their own k-mesh, these sums have 0.14 states per eV and atom at the Fermi level.", "The resistivity times λ is 61.8 × 10⁻¹⁶ Ω m² along b, 119 at 2° from [10−1] and 140 at 19° from [101], with a harmonic mean of 94.5."]}, "run_times": {"this_property": ["r²SCAN single point with band energies, 8 runs (8 atoms, 200 k-points): from 10 s (bands at 92 k-points) to 26 s (bands at 871 k-points) on 16 vCPUs (AMD EPYC), summing to 2.5 min.", "BoltzTraP2, band interpolation and Boltzmann transport, 4 runs (8 atoms, 4 bands): from 4 s (248 irreducible k-points) to 18 s (1,743 irreducible k-points) on 4 vCPUs (AMD EPYC), summing to 32 s.", "Together these used 42 vCPU-minutes."]}}